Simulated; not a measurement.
{"step": "SiH2Cl2* → SiH2Cl* + Cl*", "covered_by": "CH3*, 6 in the cell, or 4.8 a nm²", "face": "tetragonal WSi₂(112)", "about": "Part of a network of reactions for the thermal atomic layer deposition of WSi2 on itself. The slab was cut from the crystal at rev-vdW-DF2's lattice (a = 3.226, c = 7.858 Å), and is 8.4 Å thick, with its lowest 57% of atoms held and Si outermost. In rev-vdW-DF2 it had the lowest surface energy of 19 endings of 9 low-index faces that aren't polar, each in its smallest cell, at chemical potentials midway between those of the film's equilibria with its two neighbouring solids. In rev-vdW-DF2's tests of this slab with Cl, CO and an adatom, a finer k-mesh than the energies' moved an energy of adsorption by up to 0.005 eV (0.3%), a wider cell (where the site was the same) by 0.04 eV (2.4%), and more held layers by 0.09 eV (5.5%), where the percentages are of those energies' mean size. Its outer atoms shift off their symmetric places, in patterns that lie within 0.02 eV a cell of one another. The film is taken to be this form of the crystal, though it may grow in another, or be amorphous.", "method": "Plane-wave PAW DFT in our DFT code. rev-vdW-DF2 made the structures and vibrations, from starts that learned potentials proposed, and r²SCAN+rVV10, optB88-vdW and RPBE are single points on those structures. optB88-vdW is close kin to rev-vdW-DF2, so their agreement shows little. RPBE has no dispersion, so it binds large fragments too weakly, to the slab and to each other. A star marks what is adsorbed. Energies are electronic, with no zero-point energy unless they say so. PET-MAD ran with D3 dispersion. The slab is W24Si60, with its lowest 48 atoms held, in a cell of 1.24 nm² by 27.5 Å, with a dipole correction. Its k-mesh is 2×2 shifted for structures and 3×3 for energies, which are extrapolated from a Gaussian smearing of 0.2 eV. Each energy had a search for lower electronic states. rev-vdW-DF2's also tested for a magnet, and the other methods have spin only where it found one. In a bond or a structure the slab's atoms are marked (s) and the layer's (l), and z is from the slab's highest atom under the layer alone. Atoms count as bonded within 1.22 times the sum of their covalent radii plus 0.1 Å, and hollows of different stacking aren't told apart. Wavenumbers are with the slab held still, so by the reduced mass the stretch of a bond to one of its atoms is too low, by up to about half where that atom is much the lighter. The layer is held still too, so the stretch of a heavy atom's bond to one of its light atoms can be several times too low. The layer's copies are spectators, and whatever the equation names is added to them. Every structure has that same count, which stay whole on the slab but are arranged anew, and its energy is taken against the layer alone, as its own search arranged it, which needn't be the lowest way. What is added can squeeze the spectators into the rest of a small cell, which can cost more than on a wide face at this coverage. Only a metal atom that is added, bare or in a complex, may bond to spectators, and not if one of its ligands is their like. Any other bond to one counts as another species, and so as another step. Whether such a layer would form, or last at a process's temperature, isn't tested here. Each reactant and product is at its lowest found, in a cell of its own with the whole layer. But SiH2Cl2* was sought by landing the free molecule, so a lower form may lie behind a barrier. A path may pass through such a form, and the values still count from the given one.", "the_layer_alone_in_rev-vdW-DF2": {"copies_by_their_bonds": {"C to 1 Si": 6}}, "search": "The learned potential PET-MAD began 18 scans and 40 guesses with the bonds half made, tried tops in 64 further arrangements of the spectators, and refined the lowest. DFT tried 2 of its lowest paths, and a lower one may exist. Moves between sites, of the spectators too, are taken to be faster than the step.", "known_errors": ["Against 15 barriers of small molecules on Ru, Rh, Ir and NiAl, derived from measurements (three are those of functionals that match molecular beams, one of them RPBE), the mean absolute error was 0.41 eV (46% of the mean size) in rev-vdW-DF2, 0.50 (55%) in r²SCAN+rVV10, 0.35 (39%) in optB88-vdW and 0.16 (18%) in RPBE. On average rev-vdW-DF2 put the 7 from the gas 0.56 eV (77%) too low, the 5 splittings on the surface 0.29 eV (31%) too low and the 3 recombinations 0.28 eV (22%) too high. In rev-vdW-DF2, 29 differences between them of over 0.2 eV (0.87 on average) were 58% off, and 86% had the right sign. So rev-vdW-DF2 missed our pass mark (0.2 eV and 25%, with differences under 50% off and 85% right in sign). RPBE met it. Trends between faces are barely tested. No measured case had a halogen, a precursor or a large ligand, or was on Mo or a silicide.", "That check is of clean faces. Among spectators only two values were checked, water's binding among O on Ru and CO's barrier to burning among O on Rh (with 0.44 of a layer, against the measured 0.5), and the mean absolute error was 0.18 eV (20% of the mean size) in rev-vdW-DF2, 0.33 (37%) in r²SCAN+rVV10, 0.18 (21%) in optB88-vdW and 0.27 (30%) in RPBE. These are too few for a pass.", "A lower arrangement may exist. A fragment that is no step's reactant has seldom had such a start.", "Of 161 random states and tops on covered faces, a search twice as long from another seed found one lower by over 0.1 eV for 29 (18%), by 1.12 eV at most, and only a higher one for 25. It found one for 1 of the 2 that had none.", "In 14 random cases with no spin in the narrower cells, VASP's r²SCAN+rVV10 gave the saddles' heights over their two ends within 0.008 eV of this program's on average (1.0% of their mean size), and 0.04 eV at worst."], "outcome": "The top is a saddle that was converged on DFT's forces, with a negative curvature along its mode. DFT relaxations from its two sides gave the structures before and after it. Those could stop at 0.05 eV/Å, so either may be a shelf and no true minimum.", "top_above_the_reactants_eV": {"covered": {"rev-vdW-DF2": 1.57, "r²SCAN+rVV10": 1.81, "optB88-vdW": 1.5, "RPBE": 2.42, "range": "0.92 eV, 50% of their mean size (0.31 eV without RPBE)"}, "clean": {"rev-vdW-DF2": 0.48, "r²SCAN+rVV10": 0.58, "optB88-vdW": 0.49, "RPBE": 0.61}}, "top_above_the_free_molecule_eV": {"covered": {"rev-vdW-DF2": 1.31, "r²SCAN+rVV10": 1.52, "optB88-vdW": 1.14, "RPBE": 2.61, "range": "1.47 eV, 89% of their mean size (0.38 eV without RPBE)", "signs": "agree"}, "clean": {"rev-vdW-DF2": 0.1, "r²SCAN+rVV10": 0.19, "optB88-vdW": 0.03, "RPBE": 0.78}}, "top_above_the_products_eV": {"covered": {"rev-vdW-DF2": 1.16, "r²SCAN+rVV10": 1.33, "optB88-vdW": 1.14, "RPBE": 0.85, "range": "0.48 eV, 43% of their mean size (0.19 eV without RPBE)"}, "clean": {"rev-vdW-DF2": 1.74, "r²SCAN+rVV10": 1.99, "optB88-vdW": 1.74, "RPBE": 1.85}}, "reaction_energy_eV": {"covered": {"rev-vdW-DF2": 0.41, "r²SCAN+rVV10": 0.48, "optB88-vdW": 0.36, "RPBE": 1.57, "range": "1.21 eV, 172% of their mean size (0.12 eV without RPBE)", "signs": "agree"}, "clean": {"rev-vdW-DF2": -1.27, "r²SCAN+rVV10": -1.41, "optB88-vdW": -1.26, "RPBE": -1.24}}, "rise_of_the_top_from_the_clean_face_eV": {"rev-vdW-DF2": 1.21, "r²SCAN+rVV10": 1.33, "optB88-vdW": 1.11, "RPBE": 1.83, "range": "0.72 eV, 53% of their mean size (0.22 eV without RPBE)", "signs": "agree"}, "rates": {"about": "By transition-state theory, at kT/h over the highest in free energy of the top and the two sides, with no tunnelling, diffusion or count of equivalent paths. Where two fragments meet, a constant is per site, and is to be multiplied by both coverages. The adsorbate's atoms vibrate harmonically on a rigid slab, with imaginary modes and those under 50 cm⁻¹ raised to that, which understates the entropy of what is loosely bound. They leave out the layer's own vibrations and the entropy of its arrangements.", "°C": [200, 300, 400], "forward": {"rev-vdW-DF2_zero_point_change_to_the_top_eV": -0.03, "rev-vdW-DF2_prefactor_over_the_top_at_300_°C_per_s": "6.3e+11", "log10_rate_constant_per_s": {"rev-vdW-DF2": [-4.6, -1.7, 0.3], "r²SCAN+rVV10": [-7.1, -3.8, -1.5], "optB88-vdW": [-3.8, -1.1, 0.9], "RPBE": [-13.7, -9.2, -6.1], "range": [9.9, 8.1, 7.0], "range_without_RPBE": [3.3, 2.7, 2.4]}}, "backward": {"rev-vdW-DF2_zero_point_change_to_the_top_eV": -0.01, "rev-vdW-DF2_prefactor_over_the_top_at_300_°C_per_s": "1.0e+13", "log10_rate_constant_per_s": {"rev-vdW-DF2": [0.7, 2.9, 4.4], "r²SCAN+rVV10": [-1.1, 1.4, 3.1], "optB88-vdW": [1.0, 3.1, 4.6], "RPBE": [3.9, 5.6, 6.7], "range": [5.0, 4.2, 3.6], "range_without_RPBE": [2.1, 1.7, 1.5]}}, "from_the_gas": {"about": "Of an ideal gas that is trapped at every collision, and then either leaves or takes this step, on 15 sites a nm². It assumes a free way to where the path begins, which may be a ready hole in the layer, so the real chance may be orders of magnitude lower.", "collisions_per_site_and_s_at_10_Pa": [8000.0, 7300.0, 6700.0], "log10_chance_per_collision_if_the_way_in_is_free": {"rev-vdW-DF2": [-18.3, -15.7, -13.8], "r²SCAN+rVV10": [-20.5, -17.5, -15.4], "optB88-vdW": [-16.4, -14.1, -12.5], "RPBE": [-32.1, -27.1, -23.6], "range": [15.7, 13.0, 11.1], "range_without_RPBE": [4.1, 3.4, 2.9]}}}, "in_rev-vdW-DF2": {"apart": {"SiH2Cl2*": "it lies clear of the slab", "Cl*": "Cl to 1 Si", "SiH2Cl*": "Si to 1 Si and 1 W"}, "along_the_path": {"before": {"eV_against_the_top_on_the_structures_mesh": -0.61, "parting_Si2–Cl5_Å": 2.06, "bonded": "it lies clear of the slab"}, "top": {"eV_against_the_top_on_the_structures_mesh": 0.0, "parting_Si2–Cl5_Å": 2.19, "bonded": "Si to 1 Si"}, "after": {"eV_against_the_top_on_the_structures_mesh": -0.74, "parting_Si2–Cl5_Å": 3.05, "bonded": "Si to 1 Si; Cl to 1 Si"}}, "at_the_top": {"bonds_to_the_slab_Å": {"Si2–Si(s)": [2.62]}, "own_bonds_Å": {"Cl1–Si2": 2.18, "Si2–H3": 1.49, "Si2–H4": 1.5, "Si2–Cl5": 2.19}, "bader_charge_e": -0.38, "bader_charges_e": {"Cl1": -0.73, "Si2": 2.36, "H3": -0.64, "H4": -0.63, "Cl5": -0.73}, "work_function_eV": {"the_layer_alone": 4.12, "with_it": 4.86}, "wavenumbers_cm-1": "107i 40 64 81 98 112 160 334 402 518 670 923 929 2047 2127", "to_the_nearest_spectators_Å": ["Cl1–H(l) 2.72", "Cl5–H(l) 2.73", "Cl1–H(l) 2.74"], "structure_Å": "Cl1 0.00 0.00 2.51; Si2 -1.91 1.05 2.53; H3 -1.91 1.10 4.02; H4 -1.78 2.48 2.08; Cl5 -4.02 0.45 2.51; Si(s) -1.86 0.44 -0.02; H(l) 1.70 -2.13 2.43; H(l) -4.92 -2.12 2.36; H(l) 1.10 2.49 2.27"}}, "notes": ["In RPBE the reactant lies above the free molecule at this structure, so barriers and rates from that state mean little there."], "notes_on_the_results": {"doubts": ["SiH2Cl*, with the layer, moves an atom of the slab by about 0.98 Å, so it doesn't simply lie on the face as that was cut."]}, "run_times": ["a search for a fragment's layers with the learned potential PET-MAD (156 atoms): 7,983 s on 16 vCPUs (AMD EPYC).", "anneals by molecular dynamics, and relaxations with a learned potential, and not DFT (108 atoms): 103 s on one shared H100.", "relaxations with a learned potential, and not DFT (108 atoms): 1 s on one shared H100.", "rev-vdW-DF2 relaxation of a slab in our DFT code, 2 runs (108 atoms): 119 to 123 s each on 16 vCPUs (AMD EPYC).", "rev-vdW-DF2 single point on a slab in our DFT code, with a search for lower electronic states, 4 runs (108 to 113 atoms): 53 to 816 s each on 16 vCPUs (AMD EPYC, Intel Xeon).", "a search for a fragment's poses with the learned potential PET-MAD (89 atoms): 483 s on 16 vCPUs (AMD EPYC).", "a search for a step's saddles with the learned potential PET-MAD, 2 runs (89 to 113 atoms): 1,870 to 3,637 s each on 16 vCPUs (AMD EPYC, Intel Xeon).", "a search for a fragment's poses among spectators with the learned potential PET-MAD (113 atoms): 295 s on 16 vCPUs (AMD EPYC).", "rev-vdW-DF2 search for a saddle and its ends in our DFT code, with the learned potential PET-MAD choosing the steps (113 atoms): 696 s on 16 vCPUs (AMD EPYC).", "r²SCAN+rVV10 single point on a slab in our DFT code, with a search for lower electronic states, 2 runs (108 to 113 atoms): 224 to 257 s each on 16 vCPUs (Intel Xeon).", "optB88-vdW single point on a slab in our DFT code, with a search for lower electronic states, 2 runs (108 to 113 atoms): 39 to 165 s each on 16 vCPUs (AMD EPYC, Intel Xeon).", "RPBE single point on a slab in our DFT code, with a search for lower electronic states, 2 runs (108 to 113 atoms): 44 to 59 s each on 16 vCPUs (Intel Xeon).", "rev-vdW-DF2 force constants of an adsorbate by finite differences in our DFT code (113 atoms): 593 s on 16 vCPUs (Intel Xeon)."]}